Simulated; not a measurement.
{"formula": "Zr6PdGa", "space_group": "Pm-3", "property": "orbital make-up of the electronic states", "method": {"name": "r²SCAN, with Löwdin's projections of the states", "program": "our DFT code", "known_error": "In our tests on 61 crystals, our DFT code and VASP agreed within 0.05 eV on a centre and 1 point on a share nine times in ten, but another choice of orbitals often changes a share by 10 to 60% of itself, and typically moves a centre by 0.1 eV, or by 0.3 for an early metal's d and 0.7 for a metal's p."}, "notes": ["Our DFT code projects the states on free atoms' orbitals, made orthogonal by Löwdin's method, and our own script averages over energy, so counts and shares are approximate.", "A shell's centre is the mean energy of the middle 80% of its filled states, over all its element's atoms, and its marks are the means around their 10% and 90% points. Its count includes its share of the bonds, so a formally empty shell has one too.", "Energies are from the Fermi level, and states are counted down to −12 eV, or −17 for Zr 4d, Ga 4s and Ga 4p. A shell may have gaps between its marks, so its centre is a mean and needn't be a level. Weight in a distant band can pull a mark far out, and the centre too.", "Densities of states are of both spins, and are converged to about 5%, except beside narrow peaks and in dips. Those at the Fermi level are averaged over about 0.1 eV, so beside a steep edge they take in its tail.", "The rest of the states lies in shells that aren't named, such as most elements' outer s, or in no orbital, as between the atoms. Most metals' empty p shells aren't projected on, so their neighbours' counts and shares take in part of that weight."], "caution": "The crystal's structure or ground state is in some doubt; see the notes after the results.", "values": {"filled_shells": {"Zr 4d": {"electrons_per_atom": 3.1, "centre_eV": -1.33, "lower_mark_eV": -3.5, "upper_mark_eV": -0.2}, "Pd 4d": {"electrons_per_atom": 9.1, "centre_eV": -3.38, "lower_mark_eV": -3.8, "upper_mark_eV": -2.1}, "Ga 4s": {"electrons_per_atom": 1.2, "centre_eV": -6.66, "lower_mark_eV": -7.2, "upper_mark_eV": -4.2}, "Ga 4p": {"electrons_per_atom": 2.5, "centre_eV": -2.19, "lower_mark_eV": -3.8, "upper_mark_eV": -0.7}}, "states_at_the_fermi_level_per_eV_per_atom": 1.14, "mean_states_per_eV_per_atom_in_ranges_from_the_fermi_level": {"−1.5 to 0 eV": 1.21, "−0.3 to 0 eV": 1.27, "0 to 0.3 eV": 0.78, "0 to 1.5 eV": 0.99}, "shares_at_the_fermi_level_percent": {"Zr 4d": 85, "Pd 4d": 2, "Ga 4p": 2, "the rest": 10}, "states_at_the_fermi_level_per_eV_per_atom_of_its_element": {"Zr 4d": 1.29, "Pd 4d": 0.19, "Ga 4s": 0.038, "Ga 4p": 0.18}}, "structure": {"cell": {"a": 5.477}, "sites": [["Zr", "6f", 0.2479, 0, 0.5], ["Pd", "1a", 0, 0, 0], ["Ga", "1b", 0.5, 0.5, 0.5]], "relaxed_in": "r²SCAN", "starting_structure": "a calculated one from the Alexandria database"}, "ground_state": {"method": "r²SCAN", "program": "our DFT code", "energy_above_hull_meV_per_atom": 60, "magnetic_order": "ferromagnetic", "kind_of_order_is_decided_in_this_method": false}, "notes_on_the_results": {"notes": ["Within 1.5 eV of the Fermi level the density of states, per eV and atom and averaged over about 0.1 eV, is highest (1.73) at +1.00 eV. It stays above half of that from +0.68 to +1.38 eV. Within 1.5 eV of the Fermi level it is lowest (0.40) at +0.35 eV.", "The remaining notes are on the crystal's structure and ground state.", "DFT often gives a metal weak moments that the real one lacks, so this one's may not be real."]}, "run_times": {"this_property": ["Our DFT code, r²SCAN single point with density of states, 2 runs (8 atoms, 12×12×12 k-mesh for the density of states, spin-polarised): 28 s (7×7×7 k-mesh) and 46 s (10×10×10 k-mesh) on 16 vCPUs (AMD EPYC)."]}}